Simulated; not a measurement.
{"formula": "NbC", "space_group": "Fm-3m", "property": "the elastic constants, and the bulk, shear and Young's moduli", "method": {"name": "small strains, starting from the crystal as relaxed in optB86b-vdW", "program": "VASP 6.6.1", "run_in": "optB86b-vdW", "as_run": ["VASP strained the relaxed crystal, in optB86b-vdW."], "in_general": "The cell is strained slightly along each independent direction, its atoms are relaxed, and the elastic constants are read from the stresses, in the ground state's own method and magnetic order. The moduli are Hill's means for a dense polycrystal at 0 K. They say how a perfect crystal gives at first, and nothing of when it yields or breaks. Our DFT code, VASP or ABINIT gives the forces and stresses, and our own scripts fit the constants to them. Outside our DFT code they also relax the atoms, and they correct VASP's stress for its cutoff."}, "notes": ["VASP strained the relaxed crystal, in optB86b-vdW."], "structure": {"cell": {"a": 4.473}, "sites": [["Nb", "4a", 0, 0, 0], ["C", "4b", 0.5, 0.5, 0.5]], "relaxed_in": "optB86b-vdW", "starting_structure": "a measured one from the Crystallography Open Database"}, "values": {"bulk_modulus_in_GPa": 310, "shear_modulus_in_GPa": 210, "Young's_modulus_in_GPa": 514}, "notes_on_the_results": {"notes": ["Elastic constants in GPa (atoms relaxed under strains of about 2%): C₁₁ = 691, C₁₂ = 120, C₄₄ = 171.", "A polycrystal, by Hill's mean: bulk modulus 310 GPa, shear modulus 210 GPa, Young's modulus 514 GPa, Poisson's ratio 0.22."]}, "run_times": {"this_calculation": ["The learned potential PET-OMat, finite-difference Hessian to precondition DFT's relaxation, 2 runs (2 atoms): 1 s each on 4 vCPUs (AMD EPYC).", "VASP, optB86b-vdW relaxation in a fixed cell for the elastic constants, 2 runs (2 atoms, 26×26×26 k-mesh, 1 step): 94 to 97 s each on 16 vCPUs (AMD EPYC).", "Together these used 51 vCPU-minutes."]}}